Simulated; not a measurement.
{"formula": "EuMoO4Br", "space_group": "P-1", "property": "Mössbauer parameters", "of": {"nucleus": "151Eu"}, "method": {"name": "r²SCAN", "program": "dft", "known_error": "In our tests its isomer shifts missed 26 measured ones by 1.3 mm/s on average, of a range of 14."}, "notes": ["The parameters are for atoms at rest. Velocities are for the γ ray of 21.54 keV. The coupling is eQVzz, for the ground level's tabulated quadrupole moment Q of +903 mb (Stone, IAEA, INDC(NDS)-0833, 2021). A site's number counts its element's sites in the structure's order.", "The isomer shift is against EuF₃, from the density at the nucleus by a straight line that is fitted to the measured shifts of 26 sites. It spreads the shifts of Eu(II) about half as widely again as they are measured. For Eu(III) it has held only in oxides and a fluoride. Beside Cl and Br, r²SCAN left that ion partly divalent, and its shift 4 mm/s too low. We haven't compared this nucleus's calculated couplings with measured ones.", "Spin–orbit coupling is left out, which can move the gradients at and beside Eu. In our tests it moved some heavy elements' by next to nothing, and Bi's in Bi₂Se₃ by over half.", "The gradients are those of the magnetic state, whose order, uneven filling of the orbitals or slight distortion can give a site a gradient or an asymmetry that the structure's symmetry forbids.", "In a metal, Eu that is really trivalent or of intermediate valence can come out too nearly divalent, with a shift that is several mm/s too low.", "The remaining notes are on the crystal's structure and ground state.", "r²SCAN can make the volume of a compound of divalent Eu 5% too small. It also binds trivalent Eu too weakly, by about 0.6 eV for each Eu atom beyond its usual error, in our test against measurement.", "r²SCAN can choose the wrong magnetic order in a metal."], "caution": "The crystal's structure or ground state is in some doubt; see the notes after the results.", "values": {"sites": {"Eu1": {"isomer_shift_mm_per_s": -0.6, "quadrupole_coupling_mm_per_s": null}, "Eu2": {"isomer_shift_mm_per_s": -1.6, "quadrupole_coupling_mm_per_s": null}}, "mean_isomer_shift_mm_per_s": -1.1}, "structure": {"cell": {"a": 6.87, "b": 7.337, "c": 11.332, "alpha": 105.89, "beta": 106.77, "gamma": 92.72}, "sites": [["Eu", "2i", 0.1052, 0.3545, 0.2338], ["Eu", "2i", 0.1587, 0.1298, 0.7423], ["Mo", "2i", 0.224, 0.8151, 0.1301], ["Mo", "2i", 0.274, 0.592, 0.6276], ["O", "2i", 0.1001, 0.0186, 0.1791], ["O", "2i", 0.1144, 0.6547, 0.1949], ["O", "2i", 0.1663, 0.734, 0.9624], ["O", "2i", 0.1574, 0.7928, 0.6958], ["O", "2i", 0.1793, 0.5081, 0.4581], ["O", "2i", 0.2062, 0.4211, 0.6982], ["O", "2i", 0.46, 0.3524, 0.3259], ["O", "2i", 0.4897, 0.867, 0.2032], ["Br", "2i", 0.2411, 1.0033, 0.4865], ["Br", "2i", 0.3162, 0.2922, 0.0254]], "relaxed_in": "r²SCAN", "starting_structure": "a guess, made by putting other elements into another crystal's structure, and relaxing or resizing it with learned potentials"}, "ground_state": {"method": "r²SCAN", "program": "dft", "energy_above_hull_meV_per_atom": 0, "magnetic_order": "ferromagnetic", "kind_of_order_is_decided_in_this_method": false}, "notes_on_the_results": {"notes": ["At Eu1 the calculation gives a quadrupole coupling eQVzz of +14.54 mm/s, from Vzz = +11.6 at 86° to its shortest bond (to O) and η = 0.67, with Vzz in 10²¹ V/m².", "At Eu2 the calculation gives a quadrupole coupling eQVzz of +18.09 mm/s, from Vzz = +14.4 at 81° to its shortest bond (to O) and η = 0.59, with Vzz in 10²¹ V/m².", "No quadrupole coupling is given as a value, since the f shell isn't half full, and this calculation can't be relied on for which of its orbitals are filled.", "No hyperfine field is given, since in our tests at Eu and Gd its contact part was 3 to 8 times the whole measured field.", "The remaining notes are on the crystal's structure and ground state.", "Its Eu has a moment of about 6 μB, which marks it as trivalent, or nearly so. The real trivalent ion has no moment in its ground state, since its orbital moment, which is left out here, cancels its spin. r²SCAN also puts its one empty majority-spin 4f level at or just above the Fermi level, which closes any real gap or makes it far too narrow.", "The magnetic order is undecided, since the lowest states are too close to rank with confidence.", "The ground state's Fermi level lies about 0.3 eV below a gap of about 2.5 eV, with 4 holes between them for every 28 atoms. r²SCAN puts europium's filled 4f states too high, which often closes a gap, and then makes its magnetic order unreliable. In that functional the crystal's electrons nearly fill whole bands, so the real one may well be a semiconductor."]}, "run_times": {"this_property": ["r²SCAN single point with electric field gradients, 2 runs (28 atoms, spin-polarised): 6.8 min (120 k-points) and 13 min (240 k-points) on 16 vCPUs (Intel Xeon)."]}}